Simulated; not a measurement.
{"formula": "HfZrS6", "space_group": "Pm", "property": "second-order optical susceptibility", "method": {"name": "r²SCAN perturbation theory to third order, for the electrons at low frequency with the ions held, on the structure from r²SCAN+rVV10", "program": "The DFT code, with our own scripts for the figures over directions", "known_error": "In our tests on CdTe, ZnGeP₂, GaAs and ZnO, whose gaps in r²SCAN are under 1.5 eV, the largest entries were 1.2, 1.2, 1.35 and 3.2 times those measured with infrared light (ZnO's by Zu et al., arXiv:2304.14532), and a smaller entry was far rougher."}, "notes": ["The response has local fields but no excitons, and keeps r²SCAN's own gap, which is about 1.4 eV on its k-mesh, though a mesh can miss the band edges.", "d is half of χ⁽²⁾, in Voigt's notation with x along a, y along b and z normal to both. Symmetry, and Kleinman's at low frequency, gives the entries that aren't listed, and all change sign in the inverted crystal.", "A powder's d is Kurtz and Perry's root mean square over orientations, which ignores phase matching. The largest d is a size, without its sign.", "The values leave out spin–orbit coupling.", "The remaining notes are on the crystal's structure and ground state.", "The gap in r²SCAN+rVV10 is typically 20 to 30% too narrow, by our tests."], "structure": {"cell": {"a": 5.125, "b": 3.616, "c": 9.001, "beta": 97.41}, "sites": [["Hf", "1a", 0, 0, 0], ["Zr", "1b", 0.4303, 0.5, 0.6905], ["S", "1a", 0.1865, 0, 0.516], ["S", "1a", 0.478, 0, 0.9007], ["S", "1a", 0.5898, 0, 0.5132], ["S", "1b", 0.2441, 0.5, 0.1722], ["S", "1b", 0.839, 0.5, 0.175], ["S", "1b", 0.9532, 0.5, 0.7931]], "relaxed_in": "r²SCAN+rVV10", "starting_structure": "a calculated one from the Materials Project"}, "values": {"powder_d_pm_per_V": 3.53, "largest_d_with_pump_and_harmonic_polarised_alike_pm_per_V": 8.61, "light_polarised_for_that_d": "at θ = 4° from z and φ = 180° from x", "d_pm_per_V": {"d33": -8.54, "d13": 0.67, "d31": 0.6, "d32": 0.57, "d11": -0.34, "d12": 0.1}, "refractive_indices_for_light_polarised": {"along z": 2.304, "along a": 2.699, "along b": 2.841}, "miller_ratio_pm_per_V": 0.017}, "ground_state": {"method": "r²SCAN+rVV10", "program": "dft", "energy_above_hull_meV_per_atom": 0, "magnetic_order": "none"}, "notes_on_the_results": {"notes": ["Miller's ratio is the powder's d over the cube of the mean linear susceptibility. The run bounds its own numerical error at 0.02 pm/V in an entry of d."]}, "run_times": {"this_property": ["r²SCAN DFPT Raman tensors and χ⁽²⁾ with their ground state (8 atoms, 105 k-points, 540-point k-mesh for the density and further k-points of its own for the field's response): 4.2 min on 16 vCPUs (Intel Xeon)."]}}